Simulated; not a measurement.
{"formula": "RbPuSn2F8", "space_group": "P2/m", "property": "refractive index and optical absorption", "method": {"name": "r²SCAN+rVV10 by independent particles, moved to HSE06's gap, without excitons, local fields, phonons or spin–orbit coupling", "program": "dft", "known_error": "We have no test on magnets, and in our tests on 54 other crystals with direct gaps over 1.2 eV, it missed the refractive index measured below the gap by 3% on average."}, "notes": ["Spin–orbit coupling, which is left out, splits a partly filled f shell, and may change the gap and this spectrum markedly.", "The onsets share the error of HSE06's gap. We have no test on such magnets, and in our tests on four magnetic dioxides of actinides HSE06 missed the measured gap by 0.3 eV on average.", "Coordinates of k are in the reciprocal axes of the conventional cell.", "The remaining notes are on the crystal's structure and ground state.", "A partly filled 5f shell has several states in r²SCAN, and a calculation can end in one that is up to 0.1 eV per atom above the lowest, with another gap and another ranking of the magnetic orders.", "r²SCAN puts the filled 5f levels of plutonium too high and the empty ones too low, so the real gap may be much wider than r²SCAN's, as it was by 1.5 to 2 eV in our tests of three dioxides.", "With spin–orbit coupling a gap in r²SCAN+rVV10 is usually too narrow, so it needn't be nearer the real one than the gap without.", "r²SCAN+rVV10 can choose the wrong magnetic order, or give one to a crystal that really has none."], "caution": "Some of these results are doubtful; see the notes after them.", "values": {"refractive_index_at_long_wavelengths": 1.66, "electronic_permittivity": 2.74, "refractive_index_at_589_nm": 1.68, "refractive_index_at_589_nm_by_polarisation": {"perpendicular to the bc plane": 1.65, "along b": 1.65, "along c": 1.73}, "birefringence_at_long_wavelengths": 0.066, "birefringence_at_589_nm": 0.077, "abbe_number": 43, "onset_of_direct_absorption_at_1_per_μm_eV": 5.12, "onset_above_band_gap_eV": 1.5, "onset_of_direct_absorption_at_10_per_μm_eV": 6.25, "direct_absorption_at_589_nm_per_μm": 0, "efficiency_of_an_ideal_solar_cell_0.5_μm_thick_by_direct_absorption_percent": 0.0}, "structure": {"cell": {"a": 6.319, "b": 4.245, "c": 7.691, "beta": 93.13}, "sites": [["Rb", "1a", 0, 0, 0], ["Pu", "1c", 0, 0, 0.5], ["Sn", "2n", 0.4531, 0.5, 0.748], ["F", "2m", 0.2464, 0, 0.3057], ["F", "2m", 0.2986, 0, 0.7293], ["F", "2n", 0.1076, 0.5, 0.6396], ["F", "2n", 0.2972, 0.5, 0.9803]], "relaxed_in": "r²SCAN+rVV10", "starting_structure": "a calculated one from the Alexandria database"}, "ground_state": {"method": "r²SCAN+rVV10", "program": "dft", "energy_above_hull_meV_per_atom": 81, "magnetic_order": "ferromagnetic", "kind_of_order_is_decided_in_this_method": false}, "notes_on_the_results": {"notes": ["Every transition is moved up by 2.33 eV, which makes the least direct gap 3.65 eV, as in HSE06. The band gap in HSE06 is 3.62 eV, and without phonons nothing is absorbed between the two.", "The transition across r²SCAN+rVV10's least direct gap, at the zone-boundary point k = (0.5, 0, 0), is forbidden or nearly so: its Kane energy 2|p|²/m is under 0.01 eV. The first transition at that point whose mean Kane energy is 1 eV or more lies 2.88 eV higher.", "Direct absorption that is under 1 per μm, but can still matter in a thick piece, begins at the least direct gap of 3.65 eV.", "Some polarisation reaches 1 per μm at 3.99 eV, and each has done so by 5.52 eV. But they don't all reach it at once until 6.15 eV.", "Up to 11 eV, the mean ε₂, smoothed by 0.1 eV, has peaks of 2.9 at 6.5 eV, 2.3 at 7.9 eV and 2.9 at 9.4 eV.", "The shift exceeds the gap that it corrects, so the strength of the absorption near the edge is uncertain. Where that absorption is strong, the index is uncertain too, even at long wavelengths. In a magnet one shift for all transitions is crude, and those within an ion's own shell, which colour many such crystals, are missing. Local fields would lower the index and the absorption most for light polarised perpendicular to its layers. In our tests on four layered semiconductors, that index less the one within the layers was 0.2 to 0.6 too high, so a large birefringence may be half the real one, and a small one many times too small or of the wrong sign. With Pu, spin–orbit coupling could lower the edge by anything from almost nothing to about 1.2 eV, and no value from this spectrum is corrected for that. If p, d or f levels of Pu form a band edge, spin–orbit coupling mixes them, which can brighten a weak or forbidden transition, though not one that parity forbids, and can shrink the spread between polarisations. r²SCAN+rVV10 misplaces the f levels of Pu, so the transitions from or to them are unreliable.", "The remaining notes are on the crystal's structure and ground state.", "The crystal's relaxation moved far from the starting structure.", "The ground state's moments on plutonium are the spins alone, without the orbital moments that spin–orbit coupling brings. The real moments on plutonium, and their order, may be quite different, or they may vanish.", "The magnetic order is undecided, since the lowest states are too close to rank with confidence.", "The gap depends on the order: in r²SCAN+rVV10 and on the same k-points, another state, with opposed spins and no net moment, has a gap that is 0.08 eV wider."]}, "run_times": {"this_property": ["HSE06 single point with band energies, 2 runs (12 atoms, 36 k-points, bands at 5 k-points, spin-polarised): 2.6 to 3.1 min each on 16 vCPUs (Intel Xeon).", "PBEsol+U single point, 2 runs (12 atoms, 18 k-points, spin-polarised): 14 s each on 4 vCPUs (Intel Xeon).", "PBEsol+U search for the lowest filling of the orbitals (12 atoms, 18 k-points, spin-polarised, light settings): 34 s on 4 vCPUs (Intel Xeon).", "r²SCAN+rVV10 single point with independent-particle optics, 2 runs (12 atoms, 210 k-points, spin-polarised): 38 s (1 k-point for the optics, 29 empty bands) and 11 min (54 empty bands, k·p interpolation between the k-points) on 16 vCPUs.", "Together these used 4.8 vCPU-hours."]}}